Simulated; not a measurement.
{"formula": "Ca5Sn3H", "space_group": "I4/mcm", "property": "a calculation that gave no result", "of": {"calculation": "the spins' linear response", "settings": {"transition": "Curie", "functional": "r2SCAN"}}, "method": {"name": "the spins' linear response, for the crystal as relaxed in r²SCAN", "program": "dft"}, "caution": "The crystal's structure or ground state is in some doubt; see the notes after the results.", "structure": {"cell": {"a": 8.163, "c": 14.96}, "sites": [["Ca", "4c", 0, 0, 0], ["Ca", "16l", 0.1617, 0.6617, 0.1517], ["Sn", "4a", 0, 0, 0.25], ["Sn", "8h", 0.3742, 0.8742, 0], ["H", "4b", 0, 0.5, 0.25]], "relaxed_in": "r²SCAN", "starting_structure": "a calculated one from the Materials Project"}, "ground_state": {"method": "r²SCAN", "program": "dft", "energy_above_hull_meV_per_atom": 0, "magnetic_order": "ferromagnetic", "kind_of_order_is_decided_in_this_method": false}, "notes_on_the_results": {"notes": ["The calculation in r²SCAN gave no ordering temperature. On the response's finer mesh some of its spins lose over half of their moment, which makes it another magnetic state, so there are no values.", "The remaining notes are on the crystal's structure and ground state.", "The magnetic order is undecided, since the lowest states are too close to rank with confidence. DFT often gives a metal weak moments that the real one lacks, so this one's may not be real."]}, "run_times": {"this_calculation": ["r²SCAN single point (18 atoms, 32 k-points, spin-polarised, light settings): 11 s on 4 vCPUs (AMD EPYC).", "r²SCAN single point with exchange couplings (18 atoms, 6×6×6 k-mesh, spin-polarised): 28 min on 16 vCPUs (AMD EPYC).", "Together these used 7.5 vCPU-hours."]}}